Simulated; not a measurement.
{"formula": "Y6ZnS5", "space_group": "C2/m", "property": "plasma frequency and Fermi velocity", "method": {"name": "r²SCAN", "program": "The DFT code and BoltzTraP2 26.3.1", "known_error": "In our tests on 28 metals, its plasma frequencies missed the measured ones by 13% in the median and were mostly too high, most of all in the magnets Fe and FeSn, at 1.7 and 2.6 times the measured."}, "notes": ["BoltzTraP2 interpolated the bands from 654 irreducible k-points. The sums over the Fermi surface are at 300 K, without spin–orbit coupling. The plasma frequency is Drude's, unscreened. All electrons are taken to have one mean free path λ, which isn't calculated. Correlations that make electrons heavier are left out."], "values": {"plasma_frequency_eV": 3.3, "rms_fermi_velocity_1e5_m_per_s": 5.4, "resistivity_times_mean_free_path_1e-16_ohm_m2": 25.1, "lowest_plasma_frequency_eV": 3.22, "highest_plasma_frequency_eV": 3.39, "resistivity_times_mean_free_path_along_best_axis_1e-16_ohm_m2": 23.9, "resistivity_times_mean_free_path_along_worst_axis_1e-16_ohm_m2": 27.5}, "structure": {"cell": {"a": 6.853, "b": 11.845, "c": 6.845, "beta": 109.44}, "sites": [["Y", "4i", 0.2492, 0, 0.7519], ["Y", "8j", 0.2516, 0.334, 0.7522], ["Zn", "2a", 0, 0, 0], ["S", "2d", 0, 0.5, 0.5], ["S", "4g", 0, 0.3339, 0], ["S", "4h", 0, 0.1689, 0.5]], "relaxed_in": "r²SCAN", "starting_structure": "a calculated one from the Alexandria database"}, "ground_state": {"method": "r²SCAN", "program": "dft", "energy_above_hull_meV_per_atom": 0, "magnetic_order": "none"}, "notes_on_the_results": {"notes": ["The plasma frequency is 3.39 eV at 17° from a, 3.29 along b and 3.22 at 17° from the normal to the ab plane, with a root mean square of 3.30. On their own k-mesh, these sums have 0.31 states per eV and atom at the Fermi level.", "The resistivity times λ is 23.9 × 10⁻¹⁶ Ω m² at 15° from [10−1], 24.1 along b and 27.5 at 15° from [101], with a harmonic mean of 25.1."]}, "run_times": {"this_property": ["r²SCAN single point with band energies, 5 runs (12 atoms, 192 k-points): from 11 s (bands at 86 k-points) to 26 s (bands at 320 k-points) on 16 vCPUs (AMD EPYC), summing to 1.7 min.", "BoltzTraP2, band interpolation and Boltzmann transport, 3 runs (12 atoms): from 3 s (6 bands, 86 irreducible k-points) to 5 s (7 bands, 654 irreducible k-points) on 4 vCPUs (AMD EPYC), summing to 12 s.", "Together these used 28 vCPU-minutes."]}}